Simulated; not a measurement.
{"formula": "CmO2", "space_group": "Fm-3m", "property": "optical response and colour of a metal", "method": {"name": "r²SCAN", "program": "dft", "known_error": "In our tests on 21 metals, its reflectance near 633 nm missed the measured one by 4 percentage points in the median, but by 19 to 28 in copper, TiN and AuAl₂, and in an earlier test by 38 in VN."}, "notes": ["The spectrum is that of independent particles, without local fields or spin–orbit coupling. The free electrons' damping isn't calculated, but taken as 0.1 eV. The transitions between bands are smeared by 0.1 eV, and their lifetimes, which would smooth peaks and dips, are left out.", "A reflectance is a flat surface's at normal incidence, and the colour is that of its mirror reflection in daylight. They and ε are means over polarisations. The film is free-standing and has that mean ε, and the sunlight is AM1.5G. The sphere is far smaller than the wavelength, and a value for a range is a mean over photon energy. The dip is the lowest clear local minimum from 390 to 750 nm, and its place is only rough.", "These are the figures of the magnetic order that is given, and can change much with that order. The plasma energy and colour can be far off if the moments are false. Correlation, which makes the electrons of a narrow f band heavier, is left out, so the real plasma energies are probably lower. r²SCAN misplaces the f levels of Cm, so the transitions from or to them are unreliable.", "The lowest plasmon is taken as the first energy at which ε₁ rises through zero with an ε₂ under 2, or under 5 if that zero is sharp. The strongest peak of energy loss can lie far higher.", "The remaining notes are on the crystal's structure and ground state.", "Nearly all the compounds of Cm from which the hull is built are copies of like elements' compounds, so a missing competing phase is likelier than usual.", "A partly filled 5f shell has several states in r²SCAN, and a calculation can end in one that is up to 0.1 eV per atom above the lowest, with another gap and another ranking of the magnetic orders.", "The ground state's moments on curium are the spins alone, without the orbital moments that spin–orbit coupling brings. The real moments on curium, and their order, may be quite different, or they may vanish.", "r²SCAN can choose the wrong magnetic order in a metal."], "caution": "The crystal's structure or ground state is in some doubt; see the notes after the results.", "structure": {"cell": {"a": 5.42}, "sites": [["Cm", "4a", 0, 0, 0], ["O", "8c", 0.25, 0.25, 0.25]], "relaxed_in": "r²SCAN", "starting_structure": "a measured one from the Crystallography Open Database"}, "values": {"unscreened_plasma_energy_of_free_electrons_eV": 2.6, "lowest_plasmon_eV": 1.46, "interband_onset_eV": null, "width_of_clear_window_above_plasmon_eV": 0.16, "reflectance_percent": {"450 nm": 9, "550 nm": 16, "633 nm": 17, "650 nm": 17}, "permittivity_at_633_nm": {"ε1": 3.1, "ε2": 3.3}, "dip_in_reflectance": {"wavelength_nm": 440, "reflectance_percent": 8}, "interband_ε2": {"0.5 eV": 13, "0.75 eV": 3.5, "1 eV": 4.3, "1.25 eV": 1.6, "1.5 eV": 0.65, "2 eV": 3.2, "3 eV": 0.67, "5 eV": 3.1}, "colour_CIELAB": {"L*": 47, "a*": -5, "b*": 14, "C*": 15}, "sunlight_absorbed_by_an_opaque_piece_percent": 67, "daylight_through_a_10_nm_film_percent": 73, "absorption_of_a_small_sphere_in_water_um2_per_um3": {"400 to 700 nm": 12, "700 to 1350 nm": 23}, "mean_interband_ε2_from_800_to_2500_nm": 3.5}, "ground_state": {"method": "r²SCAN", "program": "dft", "energy_above_hull_meV_per_atom": 0, "magnetic_order": "ferromagnetic"}, "notes_on_the_results": {"notes": ["With the transitions between bands, the lowest plasmon lies at 1.46 eV, where the mean ε₁ rises through zero and ε₂, with the free electrons' part, is 0.87.", "Up to 8 eV, the mean ε₂ of the transitions between bands has local peaks of 3.2 at 2.3 eV, 7.0 at 3.8 eV, 4.4 at 4.8 eV and 5.7 at 6.5 eV. It is already over 1 at 0.3 eV, the lowest energy that is looked at, so no onset is given. But it falls under 1 higher up. Counting only energies below 5 eV, it stays there longest from 1.32 eV, and that stretch ends at 1.62 eV. It stays under 1 from the plasmon up to 1.62 eV, which is a clear window of 0.16 eV.", "Between 0.5 and 5 eV, a small sphere of it in water absorbs with its most prominent peak at 1.28 eV, where its cross-section for each volume is 80 μm² per μm³ and ε is −3.1 + 1.6i. The sphere's plasmon needs ε₁ near −3.5 and a small ε₂.", "The remaining notes are on the crystal's structure and ground state.", "r²SCAN puts the filled 5f levels of curium too high and the empty ones too low, which can close a gap, and then makes its magnetic order unreliable. Such salts are usually insulators, so the real crystal may well have a gap."]}, "run_times": {"this_property": ["r²SCAN single point with independent-particle optics (3 atoms, 17×17×17 k-mesh, 26 empty bands, spin-polarised): 6.5 min on 4 vCPUs (AMD EPYC)."]}}